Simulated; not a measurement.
{"formula": "ZnAlON", "space_group": "Pmc2_1", "property": "point defect", "of": {"defect": "Al on Zn's site"}, "method": {"name": "HSE06 supercell at one k-point, with the atoms held where r²SCAN left them after a search in PBEsol, and corrected for its size", "program": "VASP 6.6.1, with our DFT code for the band gap and the permittivities, and pydefect 0.10.1 for the correction"}, "notes": ["Charges from +1 to −1 were calculated, in a supercell of 64 atoms whose images lie 9.8 Å apart. There, at one mean-value k-point, away from Γ, VASP relaxed eleven defect structures with PBEsol, and then, with r²SCAN, the best at each charge that the defect held. A relaxation stops, often at its first step in the second functional, once it is predicted to gain under 4 meV more in the first or 8 meV in the second, and that gain is counted. One that runs out of steps may have up to 50 meV left. The size correction (after Kumagai and Oba) uses a static permittivity of 8.4 to 10.0 by axis.", "Only the nearest neighbours are listed, so longer bonds may be left out.", "The remaining notes are on the crystal's structure and ground state.", "The gap of an oxide of Zn, Cd, In or tetravalent Sn in r²SCAN is often half the real one."], "caution": "Some of these results are doubtful; see the notes after them.", "values": {"host_band_gap_eV": 3.44, "stable_charges": [1, 0], "transition_levels": [{"charges": "+1/0", "above_valence_band_eV": 3.4, "below_conduction_band_eV": 0.05, "kind": "shallow donor"}]}, "structure": {"cell": {"a": 3.146, "b": 5.514, "c": 5.084}, "sites": [["Zn", "2a", 0, 0.1504, 0], ["Al", "2b", 0.5, 0.3352, 0.4872], ["O", "2b", 0.5, 0.3609, 0.8456], ["N", "2a", 0, 0.1899, 0.3849]], "relaxed_in": "r²SCAN", "starting_structure": "a calculated one from the Open Quantum Materials Database"}, "ground_state": {"method": "r²SCAN", "program": "our DFT code", "energy_above_hull_meV_per_atom": 0, "magnetic_order": "none"}, "notes_on_the_results": {"notes": ["VASP then ran HSE06 on two of the defect's structures and on the perfect cell, with the atoms held. Those are the states that were stable in r²SCAN or might become so, and the hybrid hasn't tested any other charge. The valence-band top is the perfect cell's highest level, moved by r²SCAN's step from its k-point to the true top, and the gap of 3.4 eV is HSE06's by our DFT code.", "As the Fermi level rises through the gap, the defect's charge goes from +1 to 0. (+1/0) is shallow: no deeper state of its electron was found, and a hydrogen-like model with a calculated band mass of 0.28 free-electron masses binds it by roughly 0.047 eV. No negative state was found to be stable in the gap.", "Counting from the valence-band top, the study from r²SCAN's energies, in the same gap, has (+1/0) shallow, about 0.047 eV from the conduction-band bottom by a hydrogen-like model.", "At a charge of +1, it has 2 O at 1.88 Å and 2 N at 1.88 Å, where Zn had 2 N at 1.97 Å and 2 O at 2.11 Å.", "In HSE06 some of the charge is in a band at a charge of 0, so that state is left out.", "At a charge of −1 the extra electrons spread widely from each of the search's usual starting structures that settled in PBEsol, whose conduction band lies too low. So four distorted starting structures were relaxed again at a k-point where that band lies 0.81 eV higher. The lowest structure that kept those electrons localised was relaxed in r²SCAN at the usual k-point, and kept them there too.", "These further numbers aren't settled. A state at a charge of 0 isn't counted, since some of the charge is in a band. If it is counted, then by HSE06's own states, at +1 and 0, (+1/0) lies 0.53 eV inside the conduction band. The energy of so spread an electron depends on the cell. At its one k-point, the perfect crystal's lowest empty level lies 1.00 eV above the conduction-band bottom, and the electron gains up to 0.19 eV by exchange with itself.", "A shallow level's depth isn't the hybrid's own, since the model takes its mass and permittivity from the study in r²SCAN. HSE06 often makes so wide a gap too narrow, by a few tenths of an eV or, in the widest, by over 2 eV, so levels may lie further from one edge or both than is given, and one just inside the true gap may be missed."], "on_the_method": {"known_error": "This sort of defect wasn't checked systematically, but donors' levels deeper than 0.1 eV were 0.3 eV from measured ones on average, and anion vacancies' 0.5 eV."}}, "run_times": {"this_property": ["Our DFT code, r²SCAN single point (8 atoms, 108 k-points): 6 s on 4 vCPUs (AMD EPYC).", "Our DFT code, HSE06 single point with band energies (8 atoms, 108 k-points, bands at 4 k-points): 34 s on 16 vCPUs (AMD EPYC).", "Our DFT code, r²SCAN single point with band energies (8 atoms, 250 k-points, bands at 4 k-points): 9 s on 4 vCPUs (AMD EPYC).", "Our DFT code, r²SCAN DFPT Γ-point phonons, permittivity and Born charges with their ground state (8 atoms, 168 k-points, further k-points of its own for the field's response): 18 s on 16 vCPUs (AMD EPYC).", "pydefect, finite-size charge corrections, 12 runs: 2 to 3 s each on 4 vCPUs, summing to 26 s.", "Its runs, timed or not, include those on the perfect crystal, and the semilocal search for the defect's structures."]}}